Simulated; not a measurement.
{"formula": "Cr4Zr3NbF24", "space_group": "Pm", "property": "infrared spectrum", "method": {"name": "r²SCAN+U (U = 1 eV on Cr), from the harmonic vibrations at Γ and the Born charges, with those charges from Berry phases, and with the electronic permittivity in PBEsol+U (U = 2.8 eV on Cr and 3.5 eV on Nb)", "program": "dft", "known_error": "In our tests of r²SCAN on 200 measured infrared and Raman lines of 41 crystals, half of the frequencies were within 1.6% and nine in ten within 7%, soft ones worst, but no intensity was compared with a measurement; none of those tests was on a magnet."}, "notes": ["By symmetry, the optical modes are 58A′ + 35A″, seen in both Raman and infrared spectra.", "Only a few kinds of bond are examined in naming a mode's motion, so it may also stretch others.", "The lines are at their harmonic, transverse frequencies, and a negative one is imaginary. Stability away from Γ wasn't calculated. Intensities are areas, averaged over directions and for a mole of the formula as it's written. A relative one has the largest as 100. Brackets give the direction of the field that is absorbed. Only the main shares of the kinetic energy are given.", "The remaining notes are on the crystal's structure and ground state.", "r²SCAN+U can choose the wrong magnetic order, or give one to a crystal that really has none."], "caution": "Some of these results are doubtful; see the notes after them.", "values": {"infrared_active_lines": 93, "strongest_line_cm-1": 513, "its_intensity_km_per_mol": 1887, "total_intensity_km_per_mol": 12432, "highest_polar_longitudinal_frequency_cm-1": 647, "lines": [{"frequency_cm-1": -28, "symmetry": "A″ (∥ b)", "relative_intensity": 0, "raman_active": true, "kinetic_energy": "F 100%"}, {"frequency_cm-1": -26, "symmetry": "A″ (∥ b)", "relative_intensity": 0, "raman_active": true, "kinetic_energy": "F 100%"}, {"frequency_cm-1": 35, "symmetry": "A′ (⊥ b)", "relative_intensity": 0, "raman_active": true, "kinetic_energy": "F 97%"}, {"frequency_cm-1": 47, "symmetry": "A″ (∥ b)", "relative_intensity": 0, "raman_active": true, "kinetic_energy": "F 47%, Zr 21%, Cr 18%"}, {"frequency_cm-1": 48, "symmetry": "A″ (∥ b)", "relative_intensity": 0, "raman_active": true, "kinetic_energy": "F 62%, Zr 22%"}, {"frequency_cm-1": 50, "symmetry": "A″ (∥ b)", "relative_intensity": 0, "raman_active": true, "kinetic_energy": "F 76%"}, {"frequency_cm-1": 53, "symmetry": "A′ (⊥ b)", "relative_intensity": 0, "raman_active": true, "kinetic_energy": "F 76%"}, {"frequency_cm-1": 55, "symmetry": "A″ (∥ b)", "relative_intensity": 0, "raman_active": true, "kinetic_energy": "F 88%"}, {"frequency_cm-1": 57, "symmetry": "A″ (∥ b)", "relative_intensity": 0, "raman_active": true, "kinetic_energy": "F 91%"}, {"frequency_cm-1": 59, "symmetry": "A′ (⊥ b)", "relative_intensity": 0, "raman_active": true, "kinetic_energy": "F 97%"}, {"frequency_cm-1": 60, "symmetry": "A′ (⊥ b)", "relative_intensity": 0, "raman_active": true, "kinetic_energy": "F 92%"}, {"frequency_cm-1": 61, "symmetry": "A′ (⊥ b)", "relative_intensity": 0, "raman_active": true, "kinetic_energy": "F 47%, Zr 26%, Cr 20%"}, {"frequency_cm-1": 68, "symmetry": "A′ (⊥ b)", "relative_intensity": 0, "raman_active": true, "kinetic_energy": "F 56%, Cr 26%"}, {"frequency_cm-1": 73, "symmetry": "A″ (∥ b)", "relative_intensity": 0, "raman_active": true, "kinetic_energy": "F 98%"}, {"frequency_cm-1": 86, "symmetry": "A″ (∥ b)", "relative_intensity": 0, "raman_active": true, "kinetic_energy": "F 82%"}, {"frequency_cm-1": 86, "symmetry": "A′ (⊥ b)", "relative_intensity": 0, "raman_active": true, "kinetic_energy": "F 74%, Zr 23%"}, {"frequency_cm-1": 87, "symmetry": "A′ (⊥ b)", "relative_intensity": 0, "raman_active": true, "kinetic_energy": "F 76%"}, {"frequency_cm-1": 95, "symmetry": "A″ (∥ b)", "relative_intensity": 0, "raman_active": true, "kinetic_energy": "F 77%"}, {"frequency_cm-1": 114, "symmetry": "A″ (∥ b)", "relative_intensity": 0, "raman_active": true, "kinetic_energy": "F 90%"}, {"frequency_cm-1": 114, "symmetry": "A′ (⊥ b)", "relative_intensity": 0, "raman_active": true, "kinetic_energy": "F 64%, Zr 29%"}, {"frequency_cm-1": 118, "symmetry": "A′ (⊥ b)", "relative_intensity": 0, "raman_active": true, "kinetic_energy": "F 64%, Nb 17%"}, {"frequency_cm-1": 120, "symmetry": "A′ (⊥ b)", "relative_intensity": 2, "raman_active": true, "kinetic_energy": "F 88%"}, {"frequency_cm-1": 130, "symmetry": "A′ (⊥ b)", "relative_intensity": 0, "raman_active": true, "kinetic_energy": "F 81%"}, {"frequency_cm-1": 131, "symmetry": "A″ (∥ b)", "relative_intensity": 0, "raman_active": true, "kinetic_energy": "F 94%"}, {"frequency_cm-1": 132, "symmetry": "A″ (∥ b)", "relative_intensity": 0, "raman_active": true, "kinetic_energy": "F 95%"}, {"frequency_cm-1": 138, "symmetry": "A′ (⊥ b)", "relative_intensity": 0, "raman_active": true, "kinetic_energy": "F 85%"}, {"frequency_cm-1": 140, "symmetry": "A″ (∥ b)", "relative_intensity": 0, "raman_active": true, "kinetic_energy": "F 96%"}, {"frequency_cm-1": 141, "symmetry": "A′ (⊥ b)", "relative_intensity": 0, "raman_active": true, "kinetic_energy": "F 84%"}, {"frequency_cm-1": 144, "symmetry": "A′ (⊥ b)", "relative_intensity": 0, "raman_active": true, "kinetic_energy": "F 82%"}, {"frequency_cm-1": 149, "symmetry": "A′ (⊥ b)", "relative_intensity": 1, "raman_active": true, "kinetic_energy": "F 85%"}, {"frequency_cm-1": 151, "symmetry": "A″ (∥ b)", "relative_intensity": 0, "raman_active": true, "kinetic_energy": "F 99%"}, {"frequency_cm-1": 153, "symmetry": "A′ (⊥ b)", "relative_intensity": 0, "raman_active": true, "kinetic_energy": "F 77%"}, {"frequency_cm-1": 157, "symmetry": "A′ (⊥ b)", "relative_intensity": 1, "raman_active": true, "kinetic_energy": "F 84%"}, {"frequency_cm-1": 158, "symmetry": "A″ (∥ b)", "relative_intensity": 2, "raman_active": true, "kinetic_energy": "F 98%"}, {"frequency_cm-1": 164, "symmetry": "A′ (⊥ b)", "relative_intensity": 2, "raman_active": true, "kinetic_energy": "F 76%, Cr 20%"}, {"frequency_cm-1": 172, "symmetry": "A″ (∥ b)", "relative_intensity": 0, "raman_active": true, "kinetic_energy": "F 85%"}, {"frequency_cm-1": 172, "symmetry": "A′ (⊥ b)", "relative_intensity": 0, "raman_active": true, "kinetic_energy": "F 62%, Cr 31%"}, {"frequency_cm-1": 179, "symmetry": "A″ (∥ b)", "relative_intensity": 0, "raman_active": true, "kinetic_energy": "F 83%"}, {"frequency_cm-1": 179, "symmetry": "A′ (⊥ b)", "relative_intensity": 14, "raman_active": true, "kinetic_energy": "Cr 58%, F 33%"}, {"frequency_cm-1": 182, "symmetry": "A′ (⊥ b)", "relative_intensity": 16, "raman_active": true, "kinetic_energy": "Cr 51%, F 44%"}, {"frequency_cm-1": 187, "symmetry": "A″ (∥ b)", "relative_intensity": 8, "raman_active": true, "kinetic_energy": "F 86%"}, {"frequency_cm-1": 189, "symmetry": "A″ (∥ b)", "relative_intensity": 3, "raman_active": true, "kinetic_energy": "F 89%"}, {"frequency_cm-1": 191, "symmetry": "A′ (⊥ b)", "relative_intensity": 4, "raman_active": true, "kinetic_energy": "F 53%, Cr 36%"}, {"frequency_cm-1": 197, "symmetry": "A′ (⊥ b)", "relative_intensity": 1, "raman_active": true, "kinetic_energy": "F 45%, Cr 42%"}, {"frequency_cm-1": 197, "symmetry": "A″ (∥ b)", "relative_intensity": 1, "raman_active": true, "kinetic_energy": "F 97%"}, {"frequency_cm-1": 202, "symmetry": "A′ (⊥ b)", "relative_intensity": 12, "raman_active": true, "kinetic_energy": "F 64%, Zr 25%"}, {"frequency_cm-1": 203, "symmetry": "A″ (∥ b)", "relative_intensity": 14, "raman_active": true, "kinetic_energy": "F 81%"}, {"frequency_cm-1": 209, "symmetry": "A″ (∥ b)", "relative_intensity": 0, "raman_active": true, "kinetic_energy": "F 97%"}, {"frequency_cm-1": 211, "symmetry": "A′ (⊥ b)", "relative_intensity": 13, "raman_active": true, "kinetic_energy": "F 68%, Zr 18%"}, {"frequency_cm-1": 214, "symmetry": "A″ (∥ b)", "relative_intensity": 3, "raman_active": true, "kinetic_energy": "F 94%"}, {"frequency_cm-1": 216, "symmetry": "A′ (⊥ b)", "relative_intensity": 3, "raman_active": true, "kinetic_energy": "F 69%, Zr 25%"}, {"frequency_cm-1": 218, "symmetry": "A″ (∥ b)", "relative_intensity": 0, "raman_active": true, "kinetic_energy": "F 95%"}, {"frequency_cm-1": 222, "symmetry": "A′ (⊥ b)", "relative_intensity": 2, "raman_active": true, "kinetic_energy": "F 71%"}, {"frequency_cm-1": 225, "symmetry": "A′ (⊥ b)", "relative_intensity": 0, "raman_active": true, "kinetic_energy": "F 76%"}, {"frequency_cm-1": 228, "symmetry": "A′ (⊥ b)", "relative_intensity": 2, "raman_active": true, "kinetic_energy": "F 73%"}, {"frequency_cm-1": 232, "symmetry": "A″ (∥ b)", "relative_intensity": 0, "raman_active": true, "kinetic_energy": "F 98%"}, {"frequency_cm-1": 233, "symmetry": "A′ (⊥ b)", "relative_intensity": 0, "raman_active": true, "kinetic_energy": "F 91%"}, {"frequency_cm-1": 238, "symmetry": "A″ (∥ b)", "relative_intensity": 0, "raman_active": true, "kinetic_energy": "F 99%"}, {"frequency_cm-1": 240, "symmetry": "A′ (⊥ b)", "relative_intensity": 0, "raman_active": true, "kinetic_energy": "F 74%"}, {"frequency_cm-1": 244, "symmetry": "A′ (⊥ b)", "relative_intensity": 0, "raman_active": true, "kinetic_energy": "F 69%"}, {"frequency_cm-1": 247, "symmetry": "A′ (⊥ b)", "relative_intensity": 0, "raman_active": true, "kinetic_energy": "F 74%"}, {"frequency_cm-1": 289, "symmetry": "A′ (⊥ b)", "relative_intensity": 0, "raman_active": true, "kinetic_energy": "Cr 54%, F 33%"}, {"frequency_cm-1": 305, "symmetry": "A′ (⊥ b)", "relative_intensity": 0, "raman_active": true, "kinetic_energy": "Cr 58%, F 23%, Zr 18%"}, {"frequency_cm-1": 316, "symmetry": "A′ (⊥ b)", "relative_intensity": 0, "raman_active": true, "kinetic_energy": "Cr 55%, F 27%"}, {"frequency_cm-1": 326, "symmetry": "A″ (∥ b)", "relative_intensity": 0, "raman_active": true, "kinetic_energy": "Cr 63%, Zr 23%"}, {"frequency_cm-1": 327, "symmetry": "A′ (⊥ b)", "relative_intensity": 0, "raman_active": true, "kinetic_energy": "Cr 55%, F 26%, Zr 16%"}, {"frequency_cm-1": 342, "symmetry": "A″ (∥ b)", "relative_intensity": 0, "raman_active": true, "kinetic_energy": "Cr 57%, Zr 18%, Nb 15%"}, {"frequency_cm-1": 345, "symmetry": "A″ (∥ b)", "relative_intensity": 0, "raman_active": true, "kinetic_energy": "Cr 58%, Zr 34%"}, {"frequency_cm-1": 355, "symmetry": "A′ (⊥ b)", "relative_intensity": 1, "raman_active": true, "kinetic_energy": "F 71%, Cr 22%"}, {"frequency_cm-1": 365, "symmetry": "A″ (∥ b)", "relative_intensity": 0, "raman_active": true, "kinetic_energy": "Cr 55%, Zr 27%"}, {"frequency_cm-1": 445, "symmetry": "A′ (⊥ b)", "relative_intensity": 0, "raman_active": true, "kinetic_energy": "F 95%", "motion": "stretches Zr–F"}, {"frequency_cm-1": 457, "symmetry": "A′ (⊥ b)", "relative_intensity": 0, "raman_active": true, "kinetic_energy": "F 96%", "motion": "stretches Zr–F"}, {"frequency_cm-1": 478, "symmetry": "A′ (⊥ b)", "relative_intensity": 17, "raman_active": true, "kinetic_energy": "F 89%", "motion": "stretches Zr–F"}, {"frequency_cm-1": 486, "symmetry": "A′ (⊥ b)", "relative_intensity": 6, "raman_active": true, "kinetic_energy": "F 81%", "motion": "stretches Zr–F"}, {"frequency_cm-1": 501, "symmetry": "A′ (⊥ b)", "relative_intensity": 29, "raman_active": true, "kinetic_energy": "F 84%", "motion": "stretches Zr–F"}, {"frequency_cm-1": 507, "symmetry": "A′ (⊥ b)", "relative_intensity": 45, "raman_active": true, "kinetic_energy": "F 84%", "motion": "stretches Zr–F"}, {"frequency_cm-1": 510, "symmetry": "A′ (⊥ b)", "relative_intensity": 7, "raman_active": true, "kinetic_energy": "F 91%", "motion": "stretches Zr–F"}, {"frequency_cm-1": 512, "symmetry": "A′ (⊥ b)", "relative_intensity": 90, "raman_active": true, "kinetic_energy": "F 84%", "motion": "stretches Zr–F"}, {"frequency_cm-1": 513, "symmetry": "A″ (∥ b)", "relative_intensity": 100, "raman_active": true, "kinetic_energy": "F 82%", "motion": "stretches Nb–F"}, {"frequency_cm-1": 515, "symmetry": "A″ (∥ b)", "relative_intensity": 4, "raman_active": true, "kinetic_energy": "F 83%", "motion": "stretches Zr–F"}, {"frequency_cm-1": 516, "symmetry": "A″ (∥ b)", "relative_intensity": 50, "raman_active": true, "kinetic_energy": "F 83%", "motion": "stretches Zr–F"}, {"frequency_cm-1": 516, "symmetry": "A′ (⊥ b)", "relative_intensity": 3, "raman_active": true, "kinetic_energy": "F 85%", "motion": "stretches Zr–F"}, {"frequency_cm-1": 521, "symmetry": "A″ (∥ b)", "relative_intensity": 37, "raman_active": true, "kinetic_energy": "F 83%", "motion": "stretches Zr–F"}, {"frequency_cm-1": 523, "symmetry": "A′ (⊥ b)", "relative_intensity": 48, "raman_active": true, "kinetic_energy": "F 83%", "motion": "stretches Nb–F"}, {"frequency_cm-1": 528, "symmetry": "A′ (⊥ b)", "relative_intensity": 87, "raman_active": true, "kinetic_energy": "F 82%", "motion": "stretches Zr–F"}, {"frequency_cm-1": 533, "symmetry": "A′ (⊥ b)", "relative_intensity": 15, "raman_active": true, "kinetic_energy": "F 78%", "motion": "stretches Zr–F"}, {"frequency_cm-1": 592, "symmetry": "A′ (⊥ b)", "relative_intensity": 0, "raman_active": true, "kinetic_energy": "F 100%", "motion": "stretches Zr–F"}, {"frequency_cm-1": 610, "symmetry": "A′ (⊥ b)", "relative_intensity": 0, "raman_active": true, "kinetic_energy": "F 97%", "motion": "stretches Nb–F and Zr–F"}, {"frequency_cm-1": 626, "symmetry": "A′ (⊥ b)", "relative_intensity": 0, "raman_active": true, "kinetic_energy": "F 87%", "motion": "stretches Zr–F"}, {"frequency_cm-1": 628, "symmetry": "A′ (⊥ b)", "relative_intensity": 0, "raman_active": true, "kinetic_energy": "F 84%", "motion": "stretches Zr–F"}, {"frequency_cm-1": 633, "symmetry": "A′ (⊥ b)", "relative_intensity": 0, "raman_active": true, "kinetic_energy": "F 91%", "motion": "stretches Zr–F and Nb–F"}, {"frequency_cm-1": 639, "symmetry": "A′ (⊥ b)", "relative_intensity": 0, "raman_active": true, "kinetic_energy": "F 94%", "motion": "stretches Zr–F"}, {"frequency_cm-1": 644, "symmetry": "A′ (⊥ b)", "relative_intensity": 0, "raman_active": true, "kinetic_energy": "F 98%", "motion": "stretches Zr–F"}]}, "structure": {"cell": {"a": 5.832, "b": 8.054, "c": 11.635, "beta": 90.07}, "sites": [["Cr", "1a", 0, 0, 0], ["Cr", "1a", 0.0078, 0, 0.4993], ["Cr", "1b", 0.4998, 0.5, 0.2488], ["Cr", "1b", 0.5097, 0.5, 0.7526], ["Zr", "1a", 0.4786, 0, 0.2453], ["Zr", "1a", 0.5298, 0, 0.7526], ["Zr", "1b", 0.0296, 0.5, 0.4993], ["Nb", "1b", 0.9793, 0.5, 0.0044], ["F", "1a", 0.1925, 0, 0.1423], ["F", "1a", 0.2543, 0, 0.3805], ["F", "1a", 0.2715, 0, 0.6438], ["F", "1a", 0.3316, 0, 0.8894], ["F", "1a", 0.7396, 0, 0.3531], ["F", "1a", 0.6697, 0, 0.1067], ["F", "1a", 0.7574, 0, 0.6175], ["F", "1a", 0.8137, 0, 0.856], ["F", "1b", 0.1581, 0.5, 0.1429], ["F", "1b", 0.2053, 0.5, 0.8837], ["F", "1b", 0.3016, 0.5, 0.3882], ["F", "1b", 0.2715, 0.5, 0.6278], ["F", "1b", 0.7025, 0.5, 0.1112], ["F", "1b", 0.7437, 0.5, 0.8775], ["F", "1b", 0.8162, 0.5, 0.3676], ["F", "1b", 0.7839, 0.5, 0.6149], ["F", "2c", 0.0245, 0.2487, 0.5003], ["F", "2c", 0.4812, 0.2521, 0.2466], ["F", "2c", 0.5246, 0.252, 0.7514], ["F", "2c", 0.9824, 0.2489, 0.0026]], "relaxed_in": "r²SCAN+U (U = 1 eV on Cr)", "starting_structure": "a calculated one from the Materials Project"}, "ground_state": {"method": "r²SCAN+U", "program": "dft", "energy_above_hull_meV_per_atom": 43, "magnetic_order": "antiferromagnetic"}, "notes_on_the_results": {"notes": ["HSE06 gave no electronic permittivity. One of its runs stopped before its end. So PBEsol stood in for HSE06, with a U of 2.8 eV on Cr and 3.5 eV on Nb. In our tests PBEsol+U's value was 8 to 34% above HSE06's in seven magnets, and 81% in one with a narrow gap, so it doesn't compare well with another crystal's in HSE06.", "The second strongest line, at 512 cm⁻¹, is 90% as strong as the strongest, so a small error could make them change places.", "The Born charges, as means over directions and each element's atoms, are 2.44 for Cr, 4.81 for Zr, 4.48 for Nb and −1.20 for F. A line's dipole needn't follow from the mean Born charges, since their principal values run from −2.72 to −0.47 for F.", "The lowest vibration at Γ, at 28i cm⁻¹, is too near zero to tell whether the crystal would distort.", "The remaining notes are on the crystal's structure and ground state.", "The lowest calculated mixture of competing phases rests on the fitted energy of Cr, with which that metal's compounds are usually off by 0.1 eV for each of its atoms, and seldom by over 0.3. Alloys and other metal-rich compounds of Cr are left out in r²SCAN+U, and one of them might lower the mixture.", "The crystal has moments on Nb, which has no U, and in our tests on such compounds the gap in r²SCAN+U was typically a third of HSE06's."]}, "run_times": {"this_property": ["r²SCAN+U finite-difference Γ-point phonons with their ground state (64 atoms, 24 k-points, spin-polarised): 2.5 h on 16 vCPUs (AMD EPYC).", "r²SCAN+U single point with Berry-phase polarisation, 121 runs (64 atoms, 80 k-points, spin-polarised): 2.2 to 25 min each on 16 vCPUs, summing to 14 h.", "HSE06 single point, unfinished (64 atoms, 12 k-points, spin-polarised): 5.0 h on 16 vCPUs (Intel Xeon).", "PBEsol+U single point, 3 runs (64 atoms, spin-polarised): from 38 s (12 k-points) to 99 s (48 k-points) on 16 vCPUs (Intel Xeon), summing to 3.5 min.", "PBEsol+U search for the lowest filling of the orbitals (64 atoms, 2 k-points, spin-polarised, light settings): 2.2 min on 16 vCPUs (Intel Xeon).", "PBEsol+U single point with band energies, 3 runs (64 atoms, 48 k-points, spin-polarised): from 4.7 min (bands at 8 k-points) to 7.9 min (bands at 56 k-points) on 16 vCPUs (Intel Xeon), summing to 17 min.", "PBEsol+U DFPT permittivity and Born charges with their ground state (64 atoms, 18 k-points, further k-points of its own for the field's response, spin-polarised): 4.5 min on 16 vCPUs (AMD EPYC).", "Together these used 357 vCPU-hours."]}}